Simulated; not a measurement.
{"formula": "NbCrGe", "space_group": "P-62m", "property": "magnetic ordering temperature, exchange couplings and magnons", "method": {"name": "r²SCAN linear response, with a classical Monte Carlo", "program": "The DFT code and UppASD 6.0.2"}, "notes": ["The spins are turned slightly, with all the electrons free to relax, and the energy is mapped on E = −Σ J e·e over pairs of unit vectors, so a positive J favours parallel spins.", "The model leaves out anisotropy, which can hold a collinear order against a small gain.", "The Curie–Weiss temperature is much rougher than an ordering temperature, and can have the wrong sign where couplings compete.", "A coupling's neighbours are the number of such pairs that an atom of its first site has, on average.", "The remaining notes are on the crystal's structure and ground state.", "r²SCAN can give a metal moments that are too large, or that the real one lacks, and can choose the wrong order.", "r²SCAN's large moments on Cr made several metals' volumes over 5% too large in our tests."], "caution": "Some of these results are doubtful; see the notes after them.", "values": {"curie_temperature_K": null, "mean_field_temperature_K": null, "curie_weiss_temperature_K": 436, "model_keeps_the_order": false, "magnon_bandwidth_meV": null, "mean_spins_with_what_they_induce_μB": {"Cr": 2.37}, "chief_couplings": [{"pair": "Cr–Cr", "distance_Å": 2.85, "neighbours": 2, "J_meV": -53.2}, {"pair": "Cr–Cr", "distance_Å": 3.69, "neighbours": 2, "J_meV": 43.0}, {"pair": "Cr–Cr", "distance_Å": 4.39, "neighbours": 4, "J_meV": 11.0}, {"pair": "Cr–Cr", "distance_Å": 4.66, "neighbours": 4, "J_meV": -3.8}, {"pair": "Cr–Cr", "distance_Å": 5.73, "neighbours": 8, "J_meV": 13.4}, {"pair": "Cr–Cr", "distance_Å": 7.37, "neighbours": 2, "J_meV": -15.3}]}, "structure": {"cell": {"a": 6.617, "c": 3.686}, "sites": [["Nb", "3f", 0.4159, 0, 0], ["Cr", "3g", 0.7512, 0, 0.5], ["Ge", "1a", 0, 0, 0], ["Ge", "2d", "1/3", "2/3", 0.5]], "relaxed_in": "r²SCAN", "starting_structure": "a calculated one from the Materials Project"}, "ground_state": {"method": "r²SCAN", "program": "dft", "energy_above_hull_meV_per_atom": null, "magnetic_order": "ferromagnetic"}, "notes_on_the_results": {"notes": ["In this calculation it is a metal. The moment on Nb (0.42 μB) counts as induced, and not as a spin. Induced moments are by Hirshfeld's partitioning.", "All of one atom's couplings add up to: Cr +113 meV. The model fades them out between 12 and 24 Å, and each sum is of the faded ones, though the chief couplings are given whole.", "Cooled in UppASD, the model ends in a spiral or canted state, 34 meV per spin below this order. That gain is 37.9% of the cooled state's energy. In that state the Cr–Cr pairs at 2.85 Å that are parallel in this order have a mean cosine of −0.47, and the Cr–Cr pairs at 5.73 Å that are parallel in this order have a mean cosine of +0.50.", "In a classical Monte Carlo (UppASD) the cooled state orders at 250 K, against 707 K in mean field. Since that state isn't the collinear order that was calculated, neither of its temperatures is given as a value. Couplings from small turns may not hold so far from the calculated order, so they suggest only that turning some spins would lower it.", "The response is on a k-mesh of 896 points, with a smearing of 0.1 eV.", "A metal's distant couplings converge slowly. In our test on 142 metals of up to 16 atoms, by the force theorem, a k-mesh 1.5 times as fine, with the couplings faded out by 36 Å, changed the mean-field temperature by a median 1%. It changed those stiffnesses and magnon speeds that we would give as values by a median 3%, and one in ten by over 14%, and it reversed the order's stability against small turns in 9 of the metals.", "The remaining notes are on the crystal's structure and ground state.", "The energy above the hull isn't given, since it didn't pass our checks.", "Learned potentials relaxed some other structures of this formula and put them higher, and DFT didn't calculate them, so one may still be lower."]}, "run_times": {"this_property": ["r²SCAN single point (9 atoms, 128 k-points, spin-polarised, light settings): 10 s on 4 vCPUs (AMD EPYC).", "r²SCAN single point with exchange couplings (9 atoms, 896 k-points, spin-polarised): 7.9 min on 16 vCPUs (Intel Xeon).", "UppASD, classical Heisenberg Monte Carlo temperature scan with the model's ground state (3 spins and 1,845 couplings per cell, supercells of some thousands of spins): 11 min on 4 vCPUs (AMD EPYC).", "Together these used 2.9 vCPU-hours."]}}